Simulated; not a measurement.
{"formula": "Cd2Ti3O8", "space_group": "C2/m", "property": "Bader charges", "method": {"name": "r²SCAN, with Bader's analysis of the density", "program": "our DFT code", "known_error": "In our tests on over 100 crystals, our DFT code's and VASP's mean charges of an element differed by 0.01 e in the median, and by about 0.3 e at most, in perchlorates, where our DFT code's match a calculation with all the electrons."}, "notes": ["Sites are numbered by element in the order of the structure's list, and are given only where an element's atoms differ by 0.05 e or more.", "A Bader charge is not an oxidation state: in a salt it's usually smaller, and in an alloy it also counts how the atoms share the space.", "Our own script averages the atoms' charges, and gives any maximum of the density on a bond between two like atoms of a non-metal or metalloid to those atoms.", "The remaining notes are on the crystal's structure and ground state.", "The gap in r²SCAN is typically 20 to 30% too narrow, by our tests."], "values": {"mean_charges_e": {"Cd": 1.4, "Ti": 2.32, "O": -1.22}, "charges_of_unlike_sites_e": {"O1": -1.27, "O2": -1.17, "O3": -1.23}, "mean_basin_volumes_Å3": {"Cd": 15.2, "Ti": 6.9, "O": 13.2}}, "structure": {"cell": {"a": 10.965, "b": 6.047, "c": 5.06, "beta": 111.31}, "sites": [["Cd", "4i", 0.279, 0, 0.8384], ["Ti", "2a", 0, 0, 0], ["Ti", "4h", 0, 0.2664, 0.5], ["O", "4i", 0.1001, 0, 0.4085], ["O", "4i", 0.3963, 0, 0.5521], ["O", "8j", 0.1055, 0.2218, 0.8973]], "relaxed_in": "r²SCAN", "starting_structure": "a calculated one from the Alexandria database"}, "ground_state": {"method": "r²SCAN", "program": "our DFT code", "energy_above_hull_meV_per_atom": 12, "magnetic_order": "none"}, "run_times": {"this_property": ["Our DFT code, r²SCAN single point with Bader charges (13 atoms, 252 k-points): 29 s on 4 vCPUs (Intel Xeon)."]}}